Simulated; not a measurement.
{"series": "H that leaves one passivated site, to end in a nearby bond (at H106, a dangling bond on Si, backed by two Si and one O) in a stack of La-doped HfO₂/SiO₂ on Si(001), by the charge", "what_changes": "the charge", "about": "These values are gathered from the members' own records, and the series may have further members that aren't given here. A pair of members is compared in the methods that have both. The methods disagree on it if two put it in opposite orders, each by more than any stated margin, and it's otherwise too close to tell if one is within that margin. Signs are counted likewise. A percentage is null where the mean size is within the margin. Agreement between methods doesn't show that they're right.", "quantities": [{"quantity": "the reverse barrier, in eV", "methods_and_checks": [{"for": ["no added charge"], "about": "Plane-wave PAW DFT, with waves that fade out about a cutoff of 510 eV and end at 561, the one k-point (¼, ¼, ¼) and 0.01 eV of Gaussian smearing. A learned potential proposed each route, and r²SCAN and HSE06 each relaxed its ends and its elastic band, unless a member's note says otherwise. The other hybrids are single points on HSE06's path, and the other functionals on r²SCAN's. Each member has its own lowest route, so the partner atoms can differ, as well as what the series changes. A route has a start and an end. Each is this route's own local minimum, with the reactants or the products side by side, and their lowest form can lie well under it. Against 10 measured activation energies of H₂'s reaction with dangling bonds and of the H's loss, with zero-point terms, HSE06 was 0.35 eV off on average (16% of their size). That missed our marks, but beat predicting no change between like cases. The others' mean misses were: HISS 0.36 eV (17%), r²SCAN 0.39 eV (18%). At the Si and Ge of a channel, its barriers counted from H₂ in the gas were on average 0.33 eV too low (21%), and its energies to free an H atom 0.48 eV too high (18%). Some of the measured barriers count from H₂ dissolved in the oxide, which could move that first error by 0.1 eV (6%) either way. Those are all in Si, SiGe, SiC or SiO₂, and no other material's, passivant's or step's energy was checked."}, {"for": ["+1"], "about": "Plane-wave PAW DFT, with waves that fade out about a cutoff of 510 eV and end at 561, the one k-point (¼, ¼, ¼) and 0.01 eV of Gaussian smearing. A learned potential proposed each route, and r²SCAN and HSE06 each relaxed its ends and its elastic band, unless a member's note says otherwise. The other hybrids are single points on HSE06's path, and the other functionals on r²SCAN's. Each member has its own lowest route, so the partner atoms can differ, as well as what the series changes. A route has a start and an end. Each is this route's own local minimum, with the reactants or the products side by side, and their lowest form can lie well under it. Against 10 measured activation energies of H₂'s reaction with dangling bonds and of the H's loss, with zero-point terms, HSE06 was 0.35 eV off on average (16% of their size). That missed our marks, but beat predicting no change between like cases. The others' mean misses were: HISS 0.36 eV (17%), r²SCAN 0.39 eV (18%). At the Si and Ge of a channel, its barriers counted from H₂ in the gas were on average 0.33 eV too low (21%), and its energies to free an H atom 0.48 eV too high (18%). Some of the measured barriers count from H₂ dissolved in the oxide, which could move that first error by 0.1 eV (6%) either way. Those are all in Si, SiGe, SiC or SiO₂, and no other material's, passivant's or step's energy was checked. "}], "members": [{"member": "no added charge", "note": "It breaks Si84–Si92 and Si95–H288. It forms Si84–H288 and Si92–H288.", "HSE06": 0.62, "HISS": 0.7, "r²SCAN": 0.63, "RPBE": 0.57}, {"member": "+1", "note": "It breaks Si84–Si92 and Si95–H288. It forms Si84–H288 and Si92–H288.", "HSE06": 0.57, "HISS": 0.68, "r²SCAN": 0.55}], "agreement": {"margin": 0.05, "all methods": {"on_each_member's_sign": {"agree": 2, "disagree": 0}, "on_each_pair's_order": {"agree": 0, "disagree": 0, "too_close_to_tell": 1}}, "HISS against HSE06": {"on_each_member's_sign": {"agree": 2, "disagree": 0}, "on_each_pair's_order": {"agree": 0, "disagree": 0, "too_close_to_tell": 1}, "mean_difference": 0.095, "mean_absolute_difference_as_percent_of_the_mean_size": 16.0, "mean_absolute_difference_in_changes_between_members_as_percent_of_their_mean_size": 60.0}, "r²SCAN against HSE06": {"on_each_member's_sign": {"agree": 2, "disagree": 0}, "on_each_pair's_order": {"agree": 0, "disagree": 0, "too_close_to_tell": 1}, "mean_difference": -0.005, "mean_absolute_difference_as_percent_of_the_mean_size": 2.5, "mean_absolute_difference_in_changes_between_members_as_percent_of_their_mean_size": 60.0}}}, {"quantity": "the top's height over the separated reactants, with the site neutral, any molecule in the gas and any carrier at the band edge of Si, in eV", "methods_and_checks": [{"for": ["no added charge"], "about": "Plane-wave PAW DFT, with waves that fade out about a cutoff of 510 eV and end at 561, the one k-point (¼, ¼, ¼) and 0.01 eV of Gaussian smearing. A learned potential proposed each route, and r²SCAN and HSE06 each relaxed its ends and its elastic band, unless a member's note says otherwise. The other hybrids are single points on HSE06's path, and the other functionals on r²SCAN's. Each member has its own lowest route, so the partner atoms can differ, as well as what the series changes. A route has a start and an end. Each is this route's own local minimum, with the reactants or the products side by side, and their lowest form can lie well under it. Against 10 measured activation energies of H₂'s reaction with dangling bonds and of the H's loss, with zero-point terms, HSE06 was 0.35 eV off on average (16% of their size). That missed our marks, but beat predicting no change between like cases. The others' mean misses were: HISS 0.36 eV (17%), r²SCAN 0.39 eV (18%). At the Si and Ge of a channel, its barriers counted from H₂ in the gas were on average 0.33 eV too low (21%), and its energies to free an H atom 0.48 eV too high (18%). Some of the measured barriers count from H₂ dissolved in the oxide, which could move that first error by 0.1 eV (6%) either way. Those are all in Si, SiGe, SiC or SiO₂, and no other material's, passivant's or step's energy was checked."}, {"for": ["+1"], "about": "Plane-wave PAW DFT, with waves that fade out about a cutoff of 510 eV and end at 561, the one k-point (¼, ¼, ¼) and 0.01 eV of Gaussian smearing. A learned potential proposed each route, and r²SCAN and HSE06 each relaxed its ends and its elastic band, unless a member's note says otherwise. The other hybrids are single points on HSE06's path, and the other functionals on r²SCAN's. Each member has its own lowest route, so the partner atoms can differ, as well as what the series changes. A route has a start and an end. Each is this route's own local minimum, with the reactants or the products side by side, and their lowest form can lie well under it. Against 10 measured activation energies of H₂'s reaction with dangling bonds and of the H's loss, with zero-point terms, HSE06 was 0.35 eV off on average (16% of their size). That missed our marks, but beat predicting no change between like cases. The others' mean misses were: HISS 0.36 eV (17%), r²SCAN 0.39 eV (18%). At the Si and Ge of a channel, its barriers counted from H₂ in the gas were on average 0.33 eV too low (21%), and its energies to free an H atom 0.48 eV too high (18%). Some of the measured barriers count from H₂ dissolved in the oxide, which could move that first error by 0.1 eV (6%) either way. Those are all in Si, SiGe, SiC or SiO₂, and no other material's, passivant's or step's energy was checked. "}], "members": [{"member": "no added charge", "note": "It breaks Si84–Si92 and Si95–H288. It forms Si84–H288 and Si92–H288.", "HSE06": 2.93, "HISS": 3.19, "r²SCAN": 2.86, "RPBE": 2.71}, {"member": "+1", "note": "It breaks Si84–Si92 and Si95–H288. It forms Si84–H288 and Si92–H288.", "HSE06": 2.52, "HISS": 2.52, "r²SCAN": 2.64}], "agreement": {"margin": 0.05, "all methods": {"on_each_member's_sign": {"agree": 2, "disagree": 0}, "on_each_pair's_order": {"agree": 1, "disagree": 0}}, "HISS against HSE06": {"on_each_member's_sign": {"agree": 2, "disagree": 0}, "on_each_pair's_order": {"agree": 1, "disagree": 0}, "mean_difference": 0.13, "mean_absolute_difference_as_percent_of_the_mean_size": 4.8, "mean_absolute_difference_in_changes_between_members_as_percent_of_their_mean_size": 63.4}, "r²SCAN against HSE06": {"on_each_member's_sign": {"agree": 2, "disagree": 0}, "on_each_pair's_order": {"agree": 1, "disagree": 0}, "mean_difference": 0.025, "mean_absolute_difference_as_percent_of_the_mean_size": 3.5, "mean_absolute_difference_in_changes_between_members_as_percent_of_their_mean_size": 46.3}}}]}